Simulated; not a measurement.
{"formula": "BaLaMgTaO6", "space_group": "F-43m", "property": "relaxed structure and formation energy", "method": {"name": "r²SCAN", "program": "dft", "known_error": "On oxides and halides in our tests, it missed measured formation enthalpies by 0.07 eV per atom and volumes by 1% on average. Its competing phases and elements may have used one too. Put on one zero, their energies agreed within 0.13 meV per atom in nine of ten, but about one magnetic run in fifty ended in another state."}, "notes": ["A learned potential took the relaxation's first steps, and DFT finished it. No distortion of lower symmetry was looked for, except any that an order of spins or orbitals brings, so the crystal may be unstable against one.", "The values with spin–orbit coupling rest on a further run, with no atom moved. All the others leave it out.", "The hull is built from a list of measured and predicted phases of these elements, in the same method. Most of those were relaxed by a learned potential and then loosely by DFT, which in a few left the potential's cell as it was.", "In our tests the cohesive energies of 22 transition metals missed by 0.4 eV per atom on average, and a compound carries its elements' errors in proportion.", "Our list of phases has no other structure of this formula, so none was compared.", "The relaxed crystal is itself among the listed phases, one from the Materials Project.", "In a wide-gap oxide of Ti, V, Nb, Ta, Mo or W, the gap in r²SCAN is typically 0 to 15% below the measured edge of absorption, by our tests."], "values": {"formation_energy_eV_per_atom": -3.332, "energy_above_hull_meV_per_atom": 58, "cohesive_energy_eV_per_atom": 6.6, "band_gap_eV": 3.69, "gap_is_direct": false, "least_direct_gap_eV": 3.74, "density_g_per_cm3": 7.35, "volume_Å3_per_atom": 13.04, "magnetic_order": "none", "formation_energy_with_spin_orbit_eV_per_atom": -3.331, "band_gap_with_spin_orbit_eV": 3.67, "least_direct_gap_with_spin_orbit_eV": 3.72, "dimensions_of_bonding": 3, "is_polar": false, "nearest_neighbours_Å": {"Ta–O": 1.98, "Mg–O": 2.05, "Ba–O": 2.85, "La–O": 2.85}, "neighbours": {"Ba": "12 O at 2.85 Å [BaO₁₂ cuboctahedron]", "La": "12 O at 2.85 Å [LaO₁₂ cuboctahedron]", "Mg": "6 O at 2.05 Å [MgO₆ octahedron]", "Ta": "6 O at 1.98 Å [TaO₆ octahedron]", "O": "1 Ta at 1.98 Å, 1 Mg at 2.05 Å, 2 La at 2.85 Å and 2 Ba at 2.85 Å"}, "shortest_distances_of_other_pairs_Å": {"Ba–Mg": 3.49, "Ba–Ta": 3.49, "La–Mg": 3.49, "La–Ta": 3.49}, "lowest_mixture_of_other_formulas": [{"formula": "Ba3MgTa2O9", "space_group": "P-3m1", "share_of_atoms": 0.5, "formation_energy_eV_per_atom": -3.311, "structure_is_from": "the Materials Project"}, {"formula": "La3Mg2TaO9", "space_group": "P2_1/c", "share_of_atoms": 0.5, "formation_energy_eV_per_atom": -3.468, "structure_is_from": "the Materials Project"}], "energy_above_that_mixture_meV_per_atom": 58}, "structure": {"cell": {"a": 8.049}, "sites": [["Ba", "4a", 0, 0, 0], ["La", "4b", 0.5, 0.5, 0.5], ["Mg", "4c", 0.25, 0.25, 0.25], ["Ta", "4d", 0.75, 0.75, 0.75], ["O", "24g", 0.5044, 0.25, 0.25]], "relaxed_in": "r²SCAN", "before_relaxation": {"source": "a calculated one from the Materials Project", "space_group": "F-43m", "cell": {"a": 8.125}, "sites": [["Ba", "4a", 0, 0, 0], ["La", "4b", 0.5, 0.5, 0.5], ["Mg", "4c", 0.25, 0.25, 0.25], ["Ta", "4d", 0.75, 0.75, 0.75], ["O", "24g", 0.5045, 0.25, 0.25]]}}, "notes_on_the_results": {"notes": ["Through its 12 O, Ba shares faces with 6 La, 4 Mg and 4 Ta, and corners with 12 Ba. Through its 12 O, La shares faces with 6 Ba, 4 Mg and 4 Ta, and corners with 12 La. Through its 6 O, Mg shares faces with 4 Ba and 4 La, and corners with 6 Ta. Through its 6 O, Ta shares faces with 4 Ba and 4 La, and corners with 6 Mg.", "The formation energy is relative to bcc Ba, double hcp La, hcp Mg, bcc Ta and O₂ molecules.", "No moments survive from a start with parallel spins.", "The band gap is indirect, from Γ to X. The least direct gap lies at X."]}, "run_times": {"relaxation_and_ground_state": ["The learned potential PET-MAD, first guess at the structure, which DFT may not use (10 atoms): 11 s on 4 vCPUs (Intel Xeon).", "r²SCAN single point, 3 runs (10 atoms): from 7 s (4×4×4 k-mesh) to 9 s (7×7×7 k-mesh) on 4 vCPUs (AMD EPYC), summing to 25 s.", "r²SCAN relaxation (10 atoms, 4×4×4 k-mesh, 4 steps): 10 s on 4 vCPUs (AMD EPYC).", "r²SCAN single point with band energies, 2 runs (10 atoms, 4×4×4 k-mesh): 7 s (bands at 6 k-points) and 11 s (bands at 33 k-points) on 4 vCPUs (AMD EPYC).", "r²SCAN+SOC single point with band energies (10 atoms, 4×4×4 k-mesh, bands at 7 k-points): 16 s on 4 vCPUs (AMD EPYC).", "Together these used 5.3 vCPU-minutes."]}}